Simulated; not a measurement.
{"formula": "Pr2(HPO3)3·H2O", "space_group": "P2_1/c", "property": "electric field gradients and quadrupole couplings", "method": {"name": "r²SCAN", "program": "our DFT code", "known_error": "In our tests on 74 crystals, 83 quadrupole couplings of various elements lay typically 10% from the measured ones, and within 25% four times in five, though small ones can be far off."}, "notes": ["The gradients are for atoms at rest. Vzz is the tensor's principal value of largest size. A coupling is the size of eQVzz/h, for the isotope's tabulated quadrupole moment Q (Stone, IAEA, INDC(NDS)-0833, 2021). A site's number counts its element's sites in the structure's order.", "Our tests had no ²H. Where water or a CH₃, NH₃ or NH₄ group turns, a measured coupling is an average, and can be far smaller.", "Any hyperfine field from the 4f moments of Pr is left out.", "The remaining notes are on the crystal's structure and ground state.", "Pr is calculated as trivalent, with its 4f electrons held in the core, so their moment and levels are left out. Its PAW file is pslibrary's, regenerated with an added f projector that was set by agreement with VASP.", "Pr's filled 4f level can really lie above the anions' bands, and narrow the gap greatly.", "The gap in r²SCAN is usually too narrow, unless a real 4f level lies inside it."], "caution": "Some of these results are doubtful; see the notes after them.", "structure": {"cell": {"a": 9.631, "b": 8.043, "c": 13.609, "beta": 113.49}, "sites": [["Pr", "4e", 0.0903, 0.2131, 0.462], ["Pr", "4e", 0.317, 0.079, 0.2676], ["H", "4e", 0.1439, 0.7453, 0.3336], ["H", "4e", 0.2788, 0.0714, 0.83], ["H", "4e", 0.3056, 0.7296, 0.5212], ["H", "4e", 0.3606, 0.0308, 0.7516], ["H", "4e", 0.4972, 0.1074, 0.0204], ["P", "4e", 0.0447, 0.6158, 0.3286], ["P", "4e", 0.2679, 0.6951, 0.1], ["P", "4e", 0.4446, 0.2488, 0.0542], ["O", "4e", 0.057, 0.1681, 0.1144], ["O", "4e", 0.061, 0.0883, 0.2897], ["O", "4e", 0.14, 0.0362, 0.8796], ["O", "4e", 0.1444, 0.564, 0.0445], ["O", "4e", 0.1925, 0.6719, 0.6434], ["O", "4e", 0.3361, 0.1894, 0.1053], ["O", "4e", 0.3451, 0.1167, 0.7974], ["O", "4e", 0.3431, 0.1556, 0.453], ["O", "4e", 0.4115, 0.6181, 0.1809], ["O", "4e", 0.4179, 0.66, 0.8707]], "relaxed_in": "r²SCAN", "starting_structure": "a calculated one from the Materials Project"}, "values": {"sites": {"Pr1": {"Vzz_1e21_V_per_m2": null}, "Pr2": {"Vzz_1e21_V_per_m2": null}, "H1": {"Vzz_1e21_V_per_m2": 1.7, "asymmetry": 0.02, "isotope": "2H", "quadrupole_coupling_size_MHz": 0.117, "highest_NQR_line_MHz": 0.089}, "H2": {"Vzz_1e21_V_per_m2": 3.35, "asymmetry": 0.14, "isotope": "2H", "quadrupole_coupling_size_MHz": 0.231, "highest_NQR_line_MHz": 0.182}, "H3": {"Vzz_1e21_V_per_m2": 1.71, "asymmetry": 0.04, "isotope": "2H", "quadrupole_coupling_size_MHz": 0.118, "highest_NQR_line_MHz": 0.09}, "H4": {"Vzz_1e21_V_per_m2": 3.31, "asymmetry": 0.13, "isotope": "2H", "quadrupole_coupling_size_MHz": 0.229, "highest_NQR_line_MHz": 0.179}, "H5": {"Vzz_1e21_V_per_m2": 1.77, "asymmetry": 0.02, "isotope": "2H", "quadrupole_coupling_size_MHz": 0.123, "highest_NQR_line_MHz": 0.093}, "P1": {"Vzz_1e21_V_per_m2": -2.46, "asymmetry": 0.72}, "P2": {"Vzz_1e21_V_per_m2": 2.18, "asymmetry": 0.65}, "P3": {"Vzz_1e21_V_per_m2": 2.57, "asymmetry": 0.65}, "O1": {"Vzz_1e21_V_per_m2": 7.47, "asymmetry": 0.25, "Vzz_axis": "towards a neighbouring P", "isotope": "17O", "quadrupole_coupling_size_MHz": 4.63, "highest_NQR_line_MHz": 1.37}, "O2": {"Vzz_1e21_V_per_m2": 7.14, "asymmetry": 0.35, "Vzz_axis": "towards a neighbouring P", "isotope": "17O", "quadrupole_coupling_size_MHz": 4.42, "highest_NQR_line_MHz": 1.3}, "O3": {"Vzz_1e21_V_per_m2": 7.38, "asymmetry": 0.3, "Vzz_axis": "towards a neighbouring P", "isotope": "17O", "quadrupole_coupling_size_MHz": 4.57, "highest_NQR_line_MHz": 1.35}, "O4": {"Vzz_1e21_V_per_m2": 7.5, "asymmetry": 0.04, "Vzz_axis": "towards a neighbouring P", "isotope": "17O", "quadrupole_coupling_size_MHz": 4.64, "highest_NQR_line_MHz": 1.39}, "O5": {"Vzz_1e21_V_per_m2": 7.35, "asymmetry": 0.39, "Vzz_axis": "towards a neighbouring P", "isotope": "17O", "quadrupole_coupling_size_MHz": 4.55, "highest_NQR_line_MHz": 1.33}, "O6": {"Vzz_1e21_V_per_m2": 7.51, "asymmetry": 0.2, "Vzz_axis": "towards a neighbouring P", "isotope": "17O", "quadrupole_coupling_size_MHz": 4.65, "highest_NQR_line_MHz": 1.38}, "O7": {"Vzz_1e21_V_per_m2": -12.9, "asymmetry": 0.8, "Vzz_axis": "at 87° to the line to its nearest atom, an H", "isotope": "17O", "quadrupole_coupling_size_MHz": 7.99, "highest_NQR_line_MHz": 2.19}, "O8": {"Vzz_1e21_V_per_m2": 7.64, "asymmetry": 0.3, "Vzz_axis": "towards a neighbouring P", "isotope": "17O", "quadrupole_coupling_size_MHz": 4.73, "highest_NQR_line_MHz": 1.39}, "O9": {"Vzz_1e21_V_per_m2": 7.76, "asymmetry": 0.36, "Vzz_axis": "towards a neighbouring P", "isotope": "17O", "quadrupole_coupling_size_MHz": 4.8, "highest_NQR_line_MHz": 1.41}, "O10": {"Vzz_1e21_V_per_m2": 7.75, "asymmetry": 0.14, "Vzz_axis": "towards a neighbouring P", "isotope": "17O", "quadrupole_coupling_size_MHz": 4.8, "highest_NQR_line_MHz": 1.43}}}, "ground_state": {"method": "r²SCAN", "program": "our DFT code", "energy_above_hull_meV_per_atom": 29, "magnetic_order_without_4f_moments": "none"}, "notes_on_the_results": {"notes": ["In 10²¹ V/m², Vzz comes out as −7.81 (asymmetry 0.87) at Pr1 and −11.4 (asymmetry 0.67) at Pr2. That isn't given as a value, since the 4f electrons are frozen as a round shell, which leaves out their own gradient.", "By Löwdin's projections, O10's p orbital along the axis of Vzz holds 1.55 electrons, and the two across it 1.77 each on average; O7's p orbital along the axis of Vzz holds 1.93 electrons, and the two across it 1.57 each on average; O9's p orbital along the axis of Vzz holds 1.56 electrons, and the two across it 1.77 each on average. These counts move charge from anions to cations, so they compare only between sites with like neighbours, and to about 0.03 electron. In our tests such counts followed large changes of a gradient, but not always those of about 10%.", "Where the asymmetry is near 1, Vzz's sign and axis say little."]}, "run_times": {"this_property": ["Our DFT code, r²SCAN single point with electric field gradients (80 atoms, 40 k-points): 30 s on 16 vCPUs (AMD EPYC).", "Our DFT code, r²SCAN single point (80 atoms, 40 k-points): 62 s on 16 vCPUs (AMD EPYC).", "Together these used 25 vCPU-minutes."]}}